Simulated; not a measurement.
{"formula": "ZnGaAlSe4", "space_group": "I-4", "property": "electronic permittivity and Born charges", "method": {"name": "HSE06 perturbation theory, with the ions held, on the structure from r²SCAN", "program": "dft", "known_error": "In our tests of HSE06 on 19 crystals without moments, the electronic permittivity was typically 2% from the measured one, and at worst 35% too low."}, "notes": ["Those differ slightly, which adds to the error of any difference between the runs, and can by itself fail a check.", "The indices and the reflectance, at normal incidence, hold well below the gap and above the vibrations, and the polarisability is by Clausius and Mossotti's relation. A single permittivity is a mean over directions, and the single index and the reflectance follow from the mean electronic permittivity. The principal indices are listed lowest first, and the birefringence is their spread.", "Tensors have x along a and y in the plane of a and b, and a Born tensor is that of the atom at its site's listed position, with a row for each direction of the field.", "The structure's stability wasn't tested in HSE06.", "The remaining notes are on the crystal's structure and ground state.", "The gap in r²SCAN is typically 20 to 30% too narrow, by our tests."], "values": {"electronic_permittivity": 6.01, "refractive_index": 2.45, "principal_refractive_indices": [2.45, 2.45, 2.456], "birefringence": 0.006, "reflectance_below_the_gap": 0.177, "electronic_polarisability_Å3_per_formula_unit": 25.3, "electronic_permittivity_tensor": [[6.0, 0, 0], [0, 6.0, 0], [0, 0, 6.03]], "born_charges_e": [{"site": "Zn", "mean": 2.09, "tensor": [[2.25, -0.26, 0], [0.26, 2.25, 0], [0, 0, 1.79]]}, {"site": "Ga", "mean": 2.64, "tensor": [[2.71, 0.42, 0], [-0.42, 2.71, 0], [0, 0, 2.51]]}, {"site": "Al", "mean": 2.51, "tensor": [[2.25, -0.24, 0], [0.24, 2.25, 0], [0, 0, 3.03]]}, {"site": "Se", "mean": -1.81, "tensor": [[-1.91, -0.4, -0.46], [-0.45, -1.69, 0.34], [-0.47, 0.41, -1.83]]}]}, "structure": {"cell": {"a": 5.573, "c": 10.901}, "sites": [["Zn", "2a", 0, 0, 0], ["Ga", "2b", 0, 0, 0.5], ["Al", "2c", 0, 0.5, 0.25], ["Se", "8g", 0.2385, 0.2542, 0.6327]], "relaxed_in": "r²SCAN", "starting_structure": "a calculated one, made by putting other elements into a structure from the Materials Project or the Crystallography Open Database and relaxing it with the learned potential PET-OMat"}, "ground_state": {"method": "r²SCAN", "program": "dft", "energy_above_hull_meV_per_atom": 2, "magnetic_order": "none"}, "notes_on_the_results": {"notes": ["The field's first k-mesh was too coarse, so HSE06's response is from a finer one."]}, "run_times": {"this_property": ["HSE06 single point (7 atoms, 32 k-points): 15 s on 16 vCPUs (Intel Xeon).", "HSE06 DFPT permittivity and Born charges with their ground state (7 atoms, 32 k-points): 4.9 min on 16 vCPUs (AMD EPYC).", "r²SCAN DFPT permittivity and Born charges with their ground state (7 atoms, 32 k-points): 46 s on 4 vCPUs (AMD EPYC).", "r²SCAN DFPT permittivity and Born charges with their ground state (7 atoms, 5×5×5 k-mesh, further k-points of its own for the field's response): 24 s on 16 vCPUs (Intel Xeon).", "HSE06 DFPT permittivity and Born charges with their ground state (7 atoms, 5×5×5 k-mesh, further k-points of its own for the field's response): 1.8 min on 32 vCPUs (Intel Xeon).", "Together these used 2.5 vCPU-hours."]}}